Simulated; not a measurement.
{"formula": "SnAsTe3", "space_group": "P2_1/m", "property": "relaxed structure and formation energy", "method": {"name": "r²SCAN+rVV10", "program": "dft"}, "notes": ["A learned potential took the relaxation's first steps, and DFT finished it. No distortion of lower symmetry was looked for, except any that an order of spins or orbitals brings, so the crystal may be unstable against one.", "The values with spin–orbit coupling rest on a further run, with no atom moved. All the others leave it out.", "The hull is built from a list of measured and predicted phases of these elements, in the same method. Most of those were relaxed by a learned potential and then loosely by DFT, which in a few left the potential's cell as it was.", "The states at the Fermi level are averaged over about 0.1 eV.", "A label such as Te1 counts that element's sites, in the structure's order.", "The formation energy is relative to grey Sn, grey As and trigonal Te.", "Our list of phases has no other structure of this formula, so none was compared."], "structure": {"cell": {"a": 7.436, "b": 4.052, "c": 10.653, "beta": 103.77}, "sites": [["Sn", "2e", 0.2305, 0.25, 0.4985], ["As", "2e", 0.3824, 0.25, 0.8549], ["Te", "2e", 0.5148, 0.25, 0.3211], ["Te", "2e", 0.7345, 0.25, 0.9943], ["Te", "2e", 0.9762, 0.25, 0.6789]], "relaxed_in": "r²SCAN+rVV10", "before_relaxation": {"source": "a calculated one from the Alexandria database", "space_group": "P2_1/m", "cell": {"a": 7.632, "b": 4.106, "c": 10.721, "beta": 104.05}, "sites": [["Sn", "2e", 0.2281, 0.25, 0.4974], ["As", "2e", 0.3809, 0.25, 0.853], ["Te", "2e", 0.5163, 0.25, 0.3223], ["Te", "2e", 0.7276, 0.25, 0.9951], ["Te", "2e", 0.9804, 0.25, 0.6803]]}}, "values": {"formation_energy_eV_per_atom": -0.085, "energy_above_hull_meV_per_atom": 36, "cohesive_energy_eV_per_atom": 2.89, "band_gap_eV": 0.0, "states_at_fermi_level_per_eV_per_atom": 0.38, "unenhanced_sommerfeld_coefficient_mJ_per_K2_per_mol_of_atoms": 0.9, "density_g_per_cm3": 6.14, "volume_Å3_per_atom": 31.18, "magnetic_order": "none", "formation_energy_with_spin_orbit_eV_per_atom": -0.081, "band_gap_with_spin_orbit_eV": 0.0, "states_at_fermi_level_with_spin_orbit_per_eV_per_atom": 0.39, "dimensions_of_bonding": 3, "is_polar": false, "nearest_neighbours_Å": {"As–Te": 2.69, "Sn–Te": 2.94}, "neighbours": {"Sn": "6 Te at 2.94 to 3.15 Å [SnTe₆ octahedron, angles 81 to 96°]", "As": "6 Te at 2.69 to 3.15 Å", "Te1": "2 As at 2.98 Å and 3 Sn (2 at 3.11 and 1 at 3.15 Å)", "Te2": "3 As (1 at 2.69 and 2 at 2.85 Å)", "Te3": "3 Sn (2 at 2.94 and 1 at 3.00 Å) and 1 As at 3.15 Å"}, "shortest_distances_of_other_pairs_Å": {"Sn–Sn": 3.99}, "lowest_mixture_of_other_formulas": [{"formula": "As2Te3", "space_group": "C2/m", "share_of_atoms": 0.5, "formation_energy_eV_per_atom": -0.007, "structure_is_from": "the Materials Project"}, {"formula": "Sn3Te4", "space_group": "R-3m", "share_of_atoms": 0.467, "formation_energy_eV_per_atom": -0.252, "structure_is_from": "Alexandria"}, {"formula": "Te", "share_of_atoms": 0.033}], "energy_above_that_mixture_meV_per_atom": 36}, "notes_on_the_results": {"notes": ["Through its 2 As, Te1 shares an edge with 1 Te, and corners with 8 Te (Te–As–Te 86 to 176°). Through its 3 As, Te2 shares edges with 3 Te, and corners with 9 Te (Te–As–Te 88 to 177°). Through its 1 As, Te3 shares corners with 5 Te (Te–As–Te 88 to 177°). That count leaves out Sn.", "No moments survive from a start with parallel spins."], "on_the_method": {"known_error": "On compounds with a large volume per atom in our tests, it missed measured formation enthalpies by 0.06 eV per atom and volumes by 1.7% on average. Its competing phases and elements may have used any of our builds. Put on one zero, their energies agreed within 0.13 meV per atom in nine of ten, but about one magnetic run in fifty ended in another state."}}, "run_times": {"relaxation_and_ground_state": ["The learned potential PET-MAD, first guess at the structure, which DFT may not use (10 atoms): 13 s on 4 vCPUs (AMD EPYC).", "r²SCAN+rVV10 single point, 2 runs (10 atoms): 13 s (120 k-points, light settings) and 15 s (30 k-points, spin-polarised) on 4 vCPUs (AMD EPYC).", "r²SCAN+rVV10 single point, 2 runs (10 atoms): 10 s (288 k-points) and 10 s (120 k-points, spin-polarised, light settings) on 16 vCPUs (AMD EPYC).", "r²SCAN+rVV10 relaxation, 2 runs (10 atoms, 7 steps): 20 s (120 k-points) and 30 s (288 k-points) on 16 vCPUs (AMD EPYC).", "r²SCAN+rVV10 single point with band energies (10 atoms, 144 k-points, bands at 218 k-points): 17 s on 16 vCPUs (AMD EPYC).", "r²SCAN+rVV10 single point with density of states (10 atoms, 70 k-points, 560-point k-mesh for the density of states): 16 s on 16 vCPUs (AMD EPYC).", "r²SCAN+rVV10+SOC single point with density of states (10 atoms, 70 k-points, 560-point k-mesh for the density of states): 67 s on 16 vCPUs (AMD EPYC).", "Together these used 48 vCPU-minutes."]}}